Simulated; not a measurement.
{"formula": "Fe4NiPt3", "space_group": "C2/m", "property": "band gap", "method": {"name": "HSE06, without phonons or spin–orbit coupling", "program": "dft", "known_error": "In our tests HSE06 closed several narrow gaps, of up to 0.3 eV, and an optical one of 0.75 eV. A zero can also be false where the real crystal has a lower symmetry."}, "notes": ["The remaining notes are on the crystal's structure and ground state.", "r²SCAN puts the magnetic metals Cr, Fe and Co too low in energy beside many of their compounds, so one that has been made can seem unstable, most of all where that element is among its competing phases.", "r²SCAN can give a metal moments that are too large, or that the real one lacks, and can choose the wrong order."], "structure": {"cell": {"a": 8.32, "b": 3.8, "c": 7.551, "beta": 117.05}, "sites": [["Fe", "4i", 0.2486, 0, 0.3643], ["Fe", "4i", 0.2491, 0, 0.8832], ["Ni", "2a", 0, 0, 0], ["Pt", "2c", 0, 0, 0.5], ["Pt", "4i", 0.4945, 0, 0.7576]], "relaxed_in": "r²SCAN", "starting_structure": "a calculated one from the Alexandria database"}, "values": {"band_gap_eV": 0.0}, "ground_state": {"method": "r²SCAN", "program": "dft", "energy_above_hull_meV_per_atom": 8, "band_gap_eV": 0.0, "band_gap_with_spin_orbit_eV": 0.0, "magnetic_order": "ferromagnetic"}, "notes_on_the_results": {"notes": ["Neither spin has a gap at the Fermi level in HSE06."]}, "run_times": {"this_property": ["HSE06 single point with band energies (8 atoms, 189 k-points, bands at 15 k-points, spin-polarised): 77 s on 16 vCPUs (AMD EPYC).", "HSE06 single point (8 atoms, 189 k-points, spin-polarised): 70 s on 16 vCPUs (AMD EPYC).", "Together these used 39 vCPU-minutes."]}}